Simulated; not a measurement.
{"formula": "SrMnPu2N4", "space_group": "Cmcm", "property": "altermagnetism and spin splitting", "method": {"name": "r²SCAN", "program": "dft", "known_error": "Its classing of a given order agreed with a second analysis for all 137 antiferromagnets in our tests, so it is as sure as the calculated order and structure."}, "notes": ["These values belong to the calculated collinear order, which may well not be the real one, and another order would have others.", "The values leave out spin–orbit coupling.", "The remaining notes are on the crystal's structure and ground state.", "A partly filled 5f shell has several states in r²SCAN, and a calculation can end in one that is up to 0.1 eV per atom above the lowest, with another gap and another ranking of the magnetic orders.", "The moments on plutonium are the spins alone, without the orbital moment, which opposes the spin and is usually as large or larger. The real moments on plutonium, and their order, may be quite different, or they may vanish.", "r²SCAN puts the filled 5f levels of plutonium too high and the empty ones too low, so the real gap may be much wider than r²SCAN's.", "r²SCAN can choose the wrong magnetic order, or give one to a crystal that really has none."], "caution": "The crystal's structure or ground state is in some doubt; see the notes after the results.", "values": {"is_altermagnet": false, "largest_spin_moment_within_a_sphere_μB": 3.71, "best_other_order_less_best_altermagnet_meV_per_magnetic_atom": -87}, "structure": {"cell": {"a": 3.522, "b": 11.741, "c": 11.738}, "sites": [["Sr", "4c", 0, 0.0962, 0.25], ["Mn", "4c", 0, 0.8294, 0.25], ["Pu", "8f", 0, 0.3688, 0.0499], ["N", "4a", 0, 0, 0], ["N", "4c", 0, 0.4184, 0.25], ["N", "8f", 0, 0.2581, 0.6099]], "relaxed_in": "r²SCAN", "starting_structure": "a calculated one from the Alexandria database"}, "ground_state": {"method": "r²SCAN", "program": "dft", "energy_above_hull_meV_per_atom": 46, "magnetic_order": "antiferromagnetic"}, "notes_on_the_results": {"notes": ["In the calculated order, spins are opposed in half of the Mn–Pu pairs at 2.97 Å and in none of the Pu–Pu pairs at 3.30 Å. The real crystal's pattern can be another.", "It isn't an altermagnet, since a translation takes one spin's atoms to the other's, which makes the two spins' bands the same at every k-point. Of the orders that were searched, the best altermagnet lies 87 meV per Mn or Pu atom higher. That compares the best order of each sort on the structure and k-points of the search's rougher runs, and so leaves out what each gains by relaxing.", "The remaining notes are on the crystal's structure and ground state.", "In its magnetic order, a distortion shifts atoms by up to 0.03 Å, which is averaged out in the structure that is given.", "The ground state's band edges weren't searched for again with spin–orbit coupling, so its gap with that may be too wide."]}}